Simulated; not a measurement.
{"formula": "Sr2MgWO6", "space_group": "Fm-3m", "property": "Seebeck coefficient against doping and temperature", "of": {"carriers": "holes"}, "method": {"name": "Boltzmann equation at a constant relaxation time, on HSE06's bands with spin–orbit coupling, as our own script fitted them to its levels and r²SCAN's", "program": "The DFT code and BoltzTraP2 26.3.1", "known_error": "In our only tests with gaps over 1 eV in r²SCAN, on three oxides and TiCoSb, whose gaps reach 2.2 eV, it fell short of all 14 measured coefficients, typically by a third."}, "notes": ["BoltzTraP2 interpolated the bands from 61 k-points that symmetry leaves distinct, and misses further points near the edges by about 1 meV.", "Each mass is that of one parabolic band with as many holes and the same conductivity or Seebeck coefficient.", "While one sign of carrier conducts, the coefficient depends on how the relaxation time changes with energy, and not on its length. The second set of values has scattering in proportion to the density of states, which in doped crystals missed measurements by more, nearly always falling short, and sometimes had the wrong sign.", "Doping only moves the Fermi level in the static crystal's bands, which is crude at 10²¹ per cm³. Phonon drag and polarons are left out, and whether the crystal can be so doped or so heated isn't calculated.", "The remaining notes are on the crystal's structure and ground state.", "A real form can lie above another if it is made at high pressure or temperature. DFT can also misrank two forms, as r²SCAN puts rutile above anatase, and hcp Co above bcc.", "In a wide-gap oxide of Ti, V, Nb, Ta, Mo or W, the gap in r²SCAN is typically 0 to 15% below the measured edge of absorption, by our tests."], "caution": "Some of these results are doubtful; see the notes after them.", "structure": {"cell": {"a": 7.911}, "sites": [["Sr", "8c", 0.25, 0.25, 0.25], ["Mg", "4a", 0, 0, 0], ["W", "4b", 0.5, 0.5, 0.5], ["O", "24e", 0.2581, 0, 0]], "relaxed_in": "r²SCAN", "starting_structure": "a calculated one from the Materials Project"}, "values": {"net_doping_per_cm3": [1e+18, 1e+19, 1e+20, 1e+21], "seebeck_coefficient_microvolt_per_K": {"300 K": [722, 524, 328, 151], "600 K": [807, 609, 411, 217], "900 K": [844, 645, 447, 250]}, "seebeck_coefficient_with_scattering_by_density_of_states_microvolt_per_K": {"300 K": [652, 455, 263, 113], "600 K": [768, 570, 373, 192], "900 K": [819, 620, 423, 230]}, "conductivity_over_relaxation_time_1e18_per_ohm_m_s": {"300 K": [0.014, 0.14, 1.4, 14], "600 K": [0.014, 0.14, 1.4, 14], "900 K": [0.014, 0.14, 1.4, 13]}, "fermi_level_below_the_valence_band_top_eV": {"300 K": [-0.15, -0.09, -0.02, 0.06], "600 K": [-0.35, -0.23, -0.11, 0.02], "900 K": [-0.58, -0.4, -0.22, -0.03]}, "conductivity_mass_in_electron_masses": {"300 K": [1.9, 1.9, 1.9, 2.0], "600 K": [2.0, 2.0, 2.0, 2.0], "900 K": [2.1, 2.1, 2.1, 2.1]}, "seebeck_mass_in_electron_masses": {"300 K": [5.9, 5.9, 5.9, 6.1], "600 K": [5.7, 5.7, 5.7, 5.6], "900 K": [5.0, 5.0, 5.0, 4.9]}, "highest_power_factor_over_relaxation_time_1e10_W_per_m_K2_s": {"300 K": 32, "600 K": 66, "900 K": 84}, "doping_at_that_power_factor_per_cm3": {"300 K": 1e+21, "600 K": 1e+21, "900 K": 1e+21}, "seebeck_coefficient_at_that_power_factor_microvolt_per_K": {"300 K": 151, "600 K": 217, "900 K": 250}, "gap_of_these_bands_eV": 4.31}, "ground_state": {"method": "r²SCAN", "program": "dft", "energy_above_hull_meV_per_atom": 6, "magnetic_order": "none"}, "notes_on_the_results": {"notes": ["The bands are r²SCAN's, corrected by a fit to HSE06's own levels at 38 k-points. Near the edges the fit misses a point that is left out of it by about 2 meV, on average.", "The bands have a gap of 4.31 eV, against a gap of 3.29 eV in r²SCAN with spin–orbit coupling.", "Within 0.3 eV of their top, the valence bands have maxima at Γ (one valley, shared by 2 bands) and at Γ (one valley, 0.01 eV lower).", "The highest power factor is sought among the dopings of 10¹⁷ to 10²¹ per cm³ that give the coefficient the carriers' own sign, and leave the Fermi level within 0.5 eV of the gap. At 300, 600 and 900 K it is still rising at one of those limits.", "The remaining notes are on the crystal's structure and ground state.", "The crystal lies 6 meV per atom above another structure of this formula, one from the Materials Project in space group I4/m."]}, "run_times": {"this_property": ["r²SCAN+SOC single point with band energies, 3 runs (10 atoms, 4×4×4 k-mesh): from 10 s (bands at 8 k-points) to 18 s (bands at 20 k-points) on 4 vCPUs (AMD EPYC), summing to 38 s.", "r²SCAN+SOC single point with band energies (10 atoms, 4×4×4 k-mesh, bands at 59 k-points): 11 s on 16 vCPUs (AMD EPYC).", "Gaussian-process model of a hybrid's correction to the bands, 3 runs: 1 to 2 s each on 4 vCPUs (AMD EPYC), summing to 5 s.", "HSE06+SOC single point with band energies, 2 runs (10 atoms, 4×4×4 k-mesh, light settings): 46 s (bands at 18 k-points) and 48 s (bands at 12 k-points) on 16 vCPUs (AMD EPYC).", "BoltzTraP2, band interpolation and Boltzmann transport (10 atoms, 9 bands, 61 irreducible k-points): 8 s on 4 vCPUs (AMD EPYC).", "BoltzTraP2, band interpolation and search for valleys (10 atoms, 9 bands, 61 irreducible k-points): 4 s on 4 vCPUs (AMD EPYC).", "Together these used 32 vCPU-minutes."]}}